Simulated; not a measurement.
{"formula": "Rh3Sb2Te2", "space_group": "P2_1/c", "property": "orbital make-up of the electronic states", "method": {"name": "r²SCAN, with Löwdin's projections of the states", "program": "our DFT code", "known_error": "In our tests on 61 crystals, our DFT code and VASP agreed within 0.05 eV on a centre and 1 point on a share nine times in ten, but another choice of orbitals often changes a share by 10 to 60% of itself, and typically moves a centre by 0.1 eV, or by 0.3 for an early metal's d and 0.7 for a metal's p."}, "notes": ["Our DFT code projects the states on free atoms' orbitals, made orthogonal by Löwdin's method, and our own script averages over energy, so counts and shares are approximate.", "A shell's centre is the mean energy of the middle 80% of its filled states, over all its element's atoms, and its marks are the means around their 10% and 90% points. Its count includes its share of the bonds, so a formally empty shell has one too.", "Energies are from the Fermi level, and states are counted down to −12 eV, or −17 for Sb 5s, Sb 5p, Te 5s and Te 5p. A shell may have gaps between its marks, so its centre is a mean and needn't be a level. Weight in a distant band can pull a mark far out, and the centre too.", "Densities of states are of both spins, and are converged to about 5%, except beside narrow peaks and in dips. Those at the Fermi level are averaged over about 0.1 eV, so beside a steep edge they take in its tail.", "The rest of the states lies in shells that aren't named, such as most elements' outer s, or in no orbital, as between the atoms. Most metals' empty p shells aren't projected on, so their neighbours' counts and shares take in part of that weight.", "These states are calculated without spin–orbit coupling, which would split Sb 5p and Te 5p."], "values": {"filled_shells": {"Rh 4d": {"electrons_per_atom": 8.4, "centre_eV": -2.86, "lower_mark_eV": -5.0, "upper_mark_eV": -1.2}, "Sb 5s": {"electrons_per_atom": 1.7, "centre_eV": -9.94, "lower_mark_eV": -10.8, "upper_mark_eV": -5.8}, "Sb 5p": {"electrons_per_atom": 3.1, "centre_eV": -3.69, "lower_mark_eV": -6.1, "upper_mark_eV": -1.1}, "Te 5s": {"electrons_per_atom": 1.8, "centre_eV": -12.22, "lower_mark_eV": -13.1, "upper_mark_eV": -7.7}, "Te 5p": {"electrons_per_atom": 4.1, "centre_eV": -4.06, "lower_mark_eV": -6.1, "upper_mark_eV": -1.0}}, "states_at_the_fermi_level_per_eV_per_atom": 0.41, "mean_states_per_eV_per_atom_in_ranges_from_the_fermi_level": {"−1.5 to 0 eV": 0.58, "−0.3 to 0 eV": 0.39, "0 to 0.3 eV": 0.42, "0 to 1.5 eV": 0.48}, "shares_at_the_fermi_level_percent": {"Rh 4d": 47, "Sb 5p": 23, "Te 5p": 19, "Sb 5s": 4, "Te 5s": 2, "the rest": 4}, "states_at_the_fermi_level_per_eV_per_atom_of_its_element": {"Rh 4d": 0.44, "Sb 5s": 0.059, "Sb 5p": 0.33, "Te 5s": 0.035, "Te 5p": 0.27}}, "structure": {"cell": {"a": 6.902, "b": 6.763, "c": 6.87, "beta": 108.72}, "sites": [["Rh", "2a", 0, 0, 0], ["Rh", "4e", 0.2701, 0.0248, 0.7417], ["Sb", "4e", 0.3798, 0.1508, 0.1214], ["Te", "4e", 0.1303, 0.6632, 0.8746]], "relaxed_in": "r²SCAN", "starting_structure": "a calculated one from the Alexandria database"}, "ground_state": {"method": "r²SCAN", "program": "our DFT code", "energy_above_hull_meV_per_atom": 79, "magnetic_order": "none"}, "notes_on_the_results": {"notes": ["Within 1.5 eV of the Fermi level the density of states, per eV and atom and averaged over about 0.1 eV, is highest (0.82) at −1.10 eV. Within 1.5 eV of the Fermi level it is lowest (0.36) at +0.35 eV."]}, "run_times": {"this_property": ["Our DFT code, r²SCAN single point with density of states (14 atoms, 6×6×6 k-mesh, 10×10×10 k-mesh for the density of states): 88 s on 16 vCPUs (Intel Xeon)."]}}